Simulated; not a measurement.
{"series": "Monolayers with H on the site of an anion beside a vacancy on the site of an anion in the same plane of atoms", "what_changes": "the host", "about": "These values are gathered from the members' own records, and the series may have further members that aren't given here. A pair of members is compared in the methods that have both. The methods disagree on it if two put it in opposite orders, each by more than any stated margin, and it's otherwise too close to tell if one is within that margin. Signs are counted likewise. A percentage is null where the mean size is within the margin. Agreement between methods doesn't show that they're right.", "quantities": [{"quantity": "the neutral defect's formation energy, with every element from its own phase, in eV", "methods_and_checks": ["Plane-wave DFT, of single defects or pairs in free-standing monolayers, in cells of 72 to 252 sites at Γ, with no spin–orbit coupling. Each charge's lowest shape and spin was searched for, and charged cells are corrected to a lone defect. HSE06, r²SCAN+rVV10 and rev-vdW-DF2 are relaxed on their own lattices. The screened hybrid, whose exact exchange follows the sheet's screening, is a single point on HSE06's structure. X_Y is X on a site of Y, v a vacancy, ad an adatom and i an interstitial. The levels missed their lab check, by about 15% of the gap against 12 that were measured on substrates, and ordered those no better than chance. HSE06's type of doping was right in 24 of 26 cases. No formation energy was checked against a measurement."], "members": [{"member": "H_S–v_S in MoS₂", "HSE06": 5.39, "r²SCAN+rVV10": 5.47, "rev-vdW-DF2": 5.31}, {"member": "H_S–v_S in WS₂", "HSE06": 5.91, "r²SCAN+rVV10": 5.93, "rev-vdW-DF2": 5.72}, {"member": "H_Se–v_Se in WSe₂", "HSE06": 5.45, "r²SCAN+rVV10": 5.37, "rev-vdW-DF2": 5.07}, {"member": "H_Se–v_Se in MoSe₂", "HSE06": 5.17, "r²SCAN+rVV10": 5.15, "rev-vdW-DF2": 4.87}, {"member": "H_Te–v_Te in MoTe₂", "note": "At the charge 0, r²SCAN+rVV10 has another shape or spin than HSE06, and rev-vdW-DF2 starts from that.", "HSE06": 4.35, "r²SCAN+rVV10": 4.38, "rev-vdW-DF2": 4.16}], "agreement": {"margin": 0.1, "all methods": {"on_each_member's_sign": {"agree": 5, "disagree": 0}, "on_each_pair's_order": {"agree": 9, "disagree": 0, "too_close_to_tell": 1}}, "r²SCAN+rVV10 against HSE06": {"on_each_member's_sign": {"agree": 5, "disagree": 0}, "on_each_pair's_order": {"agree": 9, "disagree": 0, "too_close_to_tell": 1}, "mean_difference": 0.006, "mean_absolute_difference_as_percent_of_the_mean_size": 0.9, "mean_absolute_difference_in_changes_between_members_as_percent_of_their_mean_size": 10.9}, "rev-vdW-DF2 against HSE06": {"on_each_member's_sign": {"agree": 5, "disagree": 0}, "on_each_pair's_order": {"agree": 9, "disagree": 0, "too_close_to_tell": 1}, "mean_difference": -0.228, "mean_absolute_difference_as_percent_of_the_mean_size": 4.3, "mean_absolute_difference_in_changes_between_members_as_percent_of_their_mean_size": 20.9}}}, {"quantity": "the (+1/0) level, in eV above the middle of each method's own gap", "methods_and_checks": ["Plane-wave DFT, of single defects or pairs in free-standing monolayers, in cells of 72 to 252 sites at Γ, with no spin–orbit coupling. Each charge's lowest shape and spin was searched for, and charged cells are corrected to a lone defect. HSE06, r²SCAN+rVV10 and rev-vdW-DF2 are relaxed on their own lattices. The screened hybrid, whose exact exchange follows the sheet's screening, is a single point on HSE06's structure. X_Y is X on a site of Y, v a vacancy, ad an adatom and i an interstitial. The levels missed their lab check, by about 15% of the gap against 12 that were measured on substrates, and ordered those no better than chance. HSE06's type of doping was right in 24 of 26 cases. No formation energy was checked against a measurement."], "members": [{"member": "H_S–v_S in MoS₂", "note": "HSE06's gap is 2.22 eV.", "HSE06": -0.48, "screened hybrid": -0.47, "r²SCAN+rVV10": -0.49, "rev-vdW-DF2": -0.48}, {"member": "H_S–v_S in WS₂", "note": "HSE06's gap is 2.36 eV.", "HSE06": -0.5, "screened hybrid": -0.49, "r²SCAN+rVV10": -0.5, "rev-vdW-DF2": -0.52}, {"member": "H_Se–v_Se in WSe₂", "note": "HSE06's gap is 2.08 eV.", "HSE06": -0.57, "screened hybrid": -0.56, "r²SCAN+rVV10": -0.55, "rev-vdW-DF2": -0.52}, {"member": "H_Se–v_Se in MoSe₂", "note": "HSE06's gap is 1.98 eV.", "HSE06": -0.51, "screened hybrid": -0.49, "r²SCAN+rVV10": -0.48, "rev-vdW-DF2": -0.47}, {"member": "H_Te–v_Te in MoTe₂", "note": "HSE06's gap is 1.57 eV. At the charge 0, r²SCAN+rVV10 has another shape or spin than HSE06, and rev-vdW-DF2 starts from that.", "HSE06": -0.54, "screened hybrid": -0.46, "r²SCAN+rVV10": -0.55, "rev-vdW-DF2": -0.75}], "agreement": {"margin": 0.1, "all methods": {"on_each_member's_sign": {"agree": 5, "disagree": 0}, "on_each_pair's_order": {"agree": 0, "disagree": 0, "too_close_to_tell": 10}}, "screened hybrid against HSE06": {"on_each_member's_sign": {"agree": 5, "disagree": 0}, "on_each_pair's_order": {"agree": 0, "disagree": 0, "too_close_to_tell": 10}, "mean_difference": 0.026, "mean_absolute_difference_as_percent_of_the_mean_size": 5.0, "mean_absolute_difference_in_changes_between_members_as_percent_of_their_mean_size": null}, "r²SCAN+rVV10 against HSE06": {"on_each_member's_sign": {"agree": 5, "disagree": 0}, "on_each_pair's_order": {"agree": 0, "disagree": 0, "too_close_to_tell": 10}, "mean_difference": 0.006, "mean_absolute_difference_as_percent_of_the_mean_size": 2.7, "mean_absolute_difference_in_changes_between_members_as_percent_of_their_mean_size": null}, "rev-vdW-DF2 against HSE06": {"on_each_member's_sign": {"agree": 5, "disagree": 0}, "on_each_pair's_order": {"agree": 0, "disagree": 0, "too_close_to_tell": 10}, "mean_difference": -0.028, "mean_absolute_difference_as_percent_of_the_mean_size": 12.3, "mean_absolute_difference_in_changes_between_members_as_percent_of_their_mean_size": null}}}, {"quantity": "the (0/-1) level, in eV above the middle of each method's own gap", "methods_and_checks": ["Plane-wave DFT, of single defects or pairs in free-standing monolayers, in cells of 72 to 252 sites at Γ, with no spin–orbit coupling. Each charge's lowest shape and spin was searched for, and charged cells are corrected to a lone defect. HSE06, r²SCAN+rVV10 and rev-vdW-DF2 are relaxed on their own lattices. The screened hybrid, whose exact exchange follows the sheet's screening, is a single point on HSE06's structure. X_Y is X on a site of Y, v a vacancy, ad an adatom and i an interstitial. The levels missed their lab check, by about 15% of the gap against 12 that were measured on substrates, and ordered those no better than chance. HSE06's type of doping was right in 24 of 26 cases. No formation energy was checked against a measurement."], "members": [{"member": "H_S–v_S in MoS₂", "note": "HSE06's gap is 2.22 eV.", "HSE06": 0.46, "screened hybrid": 0.5, "r²SCAN+rVV10": 0.49, "rev-vdW-DF2": 0.55}, {"member": "H_S–v_S in WS₂", "note": "HSE06's gap is 2.36 eV.", "HSE06": 0.53, "screened hybrid": 0.55, "r²SCAN+rVV10": 0.52, "rev-vdW-DF2": 0.44}, {"member": "H_Se–v_Se in WSe₂", "note": "HSE06's gap is 2.08 eV.", "HSE06": 0.38, "screened hybrid": 0.39, "r²SCAN+rVV10": 0.36, "rev-vdW-DF2": 0.29}, {"member": "H_Se–v_Se in MoSe₂", "note": "HSE06's gap is 1.98 eV.", "HSE06": 0.28, "screened hybrid": 0.34, "r²SCAN+rVV10": 0.36, "rev-vdW-DF2": 0.43}, {"member": "H_Te–v_Te in MoTe₂", "note": "HSE06's gap is 1.57 eV. At the charge 0, r²SCAN+rVV10 has another shape or spin than HSE06, and rev-vdW-DF2 starts from that. At the charge -1, r²SCAN+rVV10 has another shape or spin than HSE06, and rev-vdW-DF2 starts from that.", "HSE06": 0.05, "screened hybrid": 0.04, "r²SCAN+rVV10": 0.06, "rev-vdW-DF2": 0.02}], "agreement": {"margin": 0.1, "all methods": {"on_each_member's_sign": {"agree": 4, "disagree": 0, "too_close_to_tell": 1}, "on_each_pair's_order": {"agree": 6, "disagree": 0, "too_close_to_tell": 4}}, "screened hybrid against HSE06": {"on_each_member's_sign": {"agree": 4, "disagree": 0, "too_close_to_tell": 1}, "on_each_pair's_order": {"agree": 7, "disagree": 0, "too_close_to_tell": 3}, "mean_difference": 0.024, "mean_absolute_difference_as_percent_of_the_mean_size": 8.2, "mean_absolute_difference_in_changes_between_members_as_percent_of_their_mean_size": 14.9}, "r²SCAN+rVV10 against HSE06": {"on_each_member's_sign": {"agree": 4, "disagree": 0, "too_close_to_tell": 1}, "on_each_pair's_order": {"agree": 7, "disagree": 0, "too_close_to_tell": 3}, "mean_difference": 0.018, "mean_absolute_difference_as_percent_of_the_mean_size": 8.8, "mean_absolute_difference_in_changes_between_members_as_percent_of_their_mean_size": 21.1}, "rev-vdW-DF2 against HSE06": {"on_each_member's_sign": {"agree": 4, "disagree": 0, "too_close_to_tell": 1}, "on_each_pair's_order": {"agree": 6, "disagree": 0, "too_close_to_tell": 4}, "mean_difference": 0.006, "mean_absolute_difference_as_percent_of_the_mean_size": 26.5, "mean_absolute_difference_in_changes_between_members_as_percent_of_their_mean_size": 57.9}}}]}